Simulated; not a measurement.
{"formula": "LaAg2BiO2Se2", "space_group": "P4mm", "property": "second-order optical susceptibility", "method": {"name": "r²SCAN perturbation theory to third order, for the electrons at low frequency with the ions held", "program": "The DFT code, with our own scripts for the figures over directions", "known_error": "In our tests on CdTe, ZnGeP₂, GaAs and ZnO, whose gaps in r²SCAN are under 1.5 eV, the largest entries were 1.2, 1.2, 1.35 and 3.2 times those measured with infrared light (ZnO's by Zu et al., arXiv:2304.14532), and a smaller entry was far rougher."}, "notes": ["The response has local fields but no excitons, and keeps r²SCAN's own gap, which is about 0.8 eV on its k-mesh, though a mesh can miss the band edges.", "d is half of χ⁽²⁾, in Voigt's notation with x, y and z along a, b and c. Symmetry, and Kleinman's at low frequency, gives the entries that aren't listed, and all change sign in the inverted crystal.", "A powder's d is Kurtz and Perry's root mean square over orientations, which ignores phase matching. The largest d is a size, without its sign.", "Where a cation has a lone pair, as Pb, Bi and Sn can, r²SCAN can greatly overstate the polar distortion, as it did in PbTiO₃ and Sn₂P₂S₆.", "The tests that give the known error had no compound of Bi.", "The values leave out spin–orbit coupling.", "The remaining notes are on the crystal's structure and ground state.", "The ground state's two gaps alone don't show whether spin–orbit coupling has inverted the bands.", "r²SCAN puts Cu's and Ag's filled d levels too high, so such a compound's gap is typically 0.6 to 1.1 eV too narrow, and can close.", "With spin–orbit coupling a gap in r²SCAN is usually too narrow, unless the bands are inverted, so it needn't be nearer the real one than the gap without."], "caution": "Some of these results are doubtful; see the notes after them.", "structure": {"cell": {"a": 4.066, "c": 9.49}, "sites": [["Ag", "2c", 0.5, 0, 0], ["La", "1a", 0, 0, 0.3693], ["Bi", "1b", 0.5, 0.5, 0.6255], ["O", "2c", 0.5, 0, 0.5044], ["Se", "1a", 0, 0, 0.8064], ["Se", "1b", 0.5, 0.5, 0.204]], "relaxed_in": "r²SCAN", "starting_structure": "a calculated one from the Open Quantum Materials Database"}, "values": {"powder_d_pm_per_V": 108, "largest_d_with_pump_and_harmonic_polarised_alike_pm_per_V": 127, "light_polarised_for_that_d": "at θ = 56° from z, at any φ", "d_pm_per_V": {"d31": 112, "d33": -17.5}, "refractive_indices_for_light_polarised": {"across c": 3.06, "along c": 2.866}, "miller_ratio_pm_per_V": 0.213}, "ground_state": {"method": "r²SCAN", "program": "dft", "energy_above_hull_meV_per_atom": 11, "magnetic_order": "none"}, "notes_on_the_results": {"notes": ["Miller's ratio is the powder's d over the cube of the mean linear susceptibility. The run bounds its own numerical error at 0.01 pm/V in an entry of d.", "A polar vibration, at 17 cm⁻¹, is too near zero to tell whether the crystal would distort.", "The remaining notes are on the crystal's structure and ground state.", "In a separate calculation of its elastic constants at 0 K, a strain lowered the structure's energy, so it came out mechanically unstable. These values are for it undistorted."]}, "run_times": {"this_property": ["r²SCAN DFPT Raman tensors and χ⁽²⁾ with their ground state (8 atoms, 108 k-points, 1,014-point k-mesh for the density and further k-points of its own for the field's response): 5.1 min on 16 vCPUs (AMD EPYC)."]}}